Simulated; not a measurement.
{"formula": "YAuSi", "space_group": "Pmmm", "property": "Bader charges", "method": {"name": "r²SCAN, with Bader's analysis of the density", "program": "our DFT code", "known_error": "In our tests on over 100 crystals, our DFT code's and VASP's mean charges of an element differed by 0.01 e in the median, and by about 0.3 e at most, in perchlorates, where our DFT code's match a calculation with all the electrons."}, "notes": ["Sites are numbered by element in the order of the structure's list, and are given only where an element's atoms differ by 0.05 e or more.", "A Bader charge is not an oxidation state: in a salt it's usually smaller, and in an alloy it also counts how the atoms share the space.", "Our own script averages the atoms' charges, and gives any maximum of the density on a bond between two like atoms of a non-metal or metalloid to those atoms.", "Electrons between the atoms, as in an electride, count as an atom's unless the density has a maximum there.", "The values leave out spin–orbit coupling."], "caution": "The crystal's structure or ground state is in some doubt; see the notes after the results.", "structure": {"cell": {"a": 3.905, "b": 4.253, "c": 7.437}, "sites": [["Y", "1a", 0, 0, 0], ["Y", "1g", 0, 0.5, 0.5], ["Au", "2s", 0.5, 0, 0.3176], ["Si", "2t", 0.5, 0.5, 0.1577]], "relaxed_in": "r²SCAN", "starting_structure": "a calculated one from the Alexandria database"}, "values": {"mean_charges_e": {"Y": 1.81, "Au": -1.49, "Si": -0.32}, "charges_of_unlike_sites_e": {"Y1": 1.78, "Y2": 1.84}, "mean_basin_volumes_Å3": {"Y": 15.3, "Au": 26.8, "Si": 19.6}}, "ground_state": {"method": "r²SCAN", "program": "our DFT code", "energy_above_hull_meV_per_atom": 27, "magnetic_order": "none"}, "notes_on_the_results": {"notes": ["The remaining notes are on the crystal's structure and ground state.", "The crystal lies 27 meV per atom above another structure of this formula, a measured one (COD 1510299) in space group P6_3mc."]}, "run_times": {"this_property": ["Our DFT code, r²SCAN single point with Bader charges (6 atoms, 720 k-points): 22 s on 4 vCPUs (Intel Xeon)."]}}